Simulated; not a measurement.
{"formula": "YScCuZn", "space_group": "F-43m", "property": "Bader charges", "method": {"name": "r²SCAN, with Bader's analysis of the density", "program": "our DFT code", "known_error": "In our tests on over 100 crystals, our DFT code's and VASP's mean charges of an element differed by 0.01 e in the median, and by about 0.3 e at most, in perchlorates, where our DFT code's match a calculation with all the electrons."}, "notes": ["A Bader charge is not an oxidation state: in a salt it's usually smaller, and in an alloy it also counts how the atoms share the space.", "Our own script averages the atoms' charges, and gives any maximum of the density on a bond between two like atoms of a non-metal or metalloid to those atoms.", "Electrons between the atoms, as in an electride, count as an atom's unless the density has a maximum there."], "structure": {"cell": {"a": 6.813}, "sites": [["Y", "4a", 0, 0, 0], ["Sc", "4b", 0.5, 0.5, 0.5], ["Cu", "4c", 0.25, 0.25, 0.25], ["Zn", "4d", 0.75, 0.75, 0.75]], "relaxed_in": "r²SCAN", "starting_structure": "a calculated one from the Alexandria database"}, "values": {"mean_charges_e": {"Y": 1.52, "Sc": 1.45, "Cu": -1.52, "Zn": -1.46}, "mean_basin_volumes_Å3": {"Y": 16.1, "Sc": 12.9, "Cu": 24.7, "Zn": 25.4}}, "ground_state": {"method": "r²SCAN", "program": "our DFT code", "energy_above_hull_meV_per_atom": 39, "magnetic_order": "none"}, "run_times": {"this_property": ["Our DFT code, r²SCAN single point with Bader charges (4 atoms, 14×14×14 k-mesh): 13 s on 4 vCPUs (AMD EPYC)."]}}